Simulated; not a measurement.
{"material": "amorphous SiO₂/largely crystalline HfO₂ with an oxide layer of 75% Sm and 25% P", "family": "dipole layers between amorphous silica and largely crystalline hafnia", "design": {"dopant": "Sm", "codopant": "P", "share": 25}, "added_cations_1e14_per_cm2": {"P": 1.81, "Sm": 5.44}, "method": "Learned potentials made this structure. NEP89 quenched the two films, and PET-MAD relaxed them, and then, with every mass set to 25 u, melted the middle of the stack at 5000 K, held it at 3200 K for 4.5 ps, cooled it to 1400 K in 9 ps and then to 100 K, and relaxed it. r²SCAN in our DFT code at 500 eV (PAW, Γ point, dipole correction) then relaxed it for up to 12 steps, towards 0.12 eV/Å. Atoms tagged 0 stayed where the potentials put them, and those tagged 2 moved as one body. The undoped stacks' and crystalline oxides' values were calculated beforehand in our DFT code, with the same PAW files. A threshold shift is the vacuum step of a blank, which is the same stack with a layer of HfO₂, less this stack's. The learned potential is poor for open 4f shells, so it melted Y in place of Sm, and only the DFT relaxation tells the two apart. There Sm is trivalent, with its 4f electrons held in the core, so their levels are left out of the gap. In trials with P alone, no chain of bonds joined the silica to the hafnia in 3 of 16 cells. The shift of such a cell is that of two separate faces with the oxide between them, and not of a bonded gate stack.", "check_against_measurements": "This method missed its check: for six elements, differences between mean shifts were 0.32 V off, where 0.25 was allowed and predicting no change gives 0.44. That supports a large change's direction, and not its size. The other quantities are unchecked. No measured shift was compared for P. No measured shift was compared for Sm.", "limits": "There is no silicon channel, gate metal or fixed charge, and the layer was put at the interface by hand. The potentials have no explicit long-range electrostatics. PET-MAD's energies favour large dipoles more than r²SCAN's do, so it probably exaggerates differences between layers. The slab's free faces can set its gap. The melt's height is fixed by an assumed volume for each oxide, which the added thickness mostly repeats.", "note": "This is one small glass. Its step scatters from glass to glass by 0.6 to 1.2 V, depending on the layer, so only the mean of many is a prediction. A state's shares are as our DFT code divides it among the atoms, and another division would give other shares.", "caution": "Some of these results are doubtful; see the notes after them.", "zero_of_the_shifts": "The blank only adds HfO₂ to HfO₂, which should shift nothing, yet its vacuum step lies 0.26 ± 0.05 V from that of the stack with no layer, for an unknown cause. So the zero of these shifts is unsure by about that much, and those from the blank were mostly more negative than the measured ones.", "threshold_shift_of_all_cells_V": {"mean": -0.531, "standard_error": 0.08, "cells": 126, "mean_from_the_stack_with_no_layer": -0.278}, "r2SCAN": {"vacuum_step_hafnia_less_silica_eV": -0.945, "slab_gap_eV": 3.807, "highest_filled_state_shares": {"Si": 0.0, "O": 0.95, "Hf": 0.03, "Sm": 0.02, "P": 0.0}, "lowest_empty_state_shares": {"Si": 0.0, "O": 0.44, "Hf": 0.54, "Sm": 0.02, "P": 0.0}, "threshold_shift_V": -0.528, "largest_force_left_eV_per_angstrom": 0.107, "dopants": {"P": {"effective_coordination_number": 3.96, "oxygen_bond_angstrom": 1.539, "share_of_its_oxygens_on_Si": 0.0, "share_of_its_oxygens_on_Hf": 0.5}, "Sm": {"effective_coordination_number": 5.19, "oxygen_bond_angstrom": 2.307, "share_of_its_oxygens_on_Si": 0.33, "share_of_its_oxygens_on_Hf": 0.56}}, "Si_O_Si_bridges": 45, "oxygens_on_one_Si": 6, "O_O_bonds": 0}, "structure_from_the_learned_potentials": {"cell_angstrom": [10.5, 10.5, 30.0], "elements": "Si Si O O O O O Si O O Si O O O Si O O O Si O O Si Si O O O O Si O O O O Si O Si O Si O Si O O O O O Si O Si Si Si O O Si Si O O O O O O Si O O O O O Si O Si Si O Si O O O O Hf O Hf Hf Hf O O O O O O Hf Hf Hf O O O Hf Hf Hf O O O O O Hf O O O O Hf Hf O O Hf O Hf O O O Hf Hf O O O Hf Hf O O Hf O Hf Hf O Hf O Hf O O O O O O O O O O O O O Sm O Sm P O O O Sm O O Sm Sm O P O O O O O O Sm", "tags": "0001110101000000110010010001101100011110110111111000000001011011000101102221221221121121121221121121222211112222121212121211112221221111111122221111111111111111111111", "positions_angstrom": [[7.484, 8.54, 6.434], [7.099, 0.85, 6.422], [1.597, 6.34, 6.092], [5.47, 0.331, 12.142], [4.358, 6.87, 11.401], [8.205, 10.48, 11.717], [4.735, 9.194, 9.1], [1.321, 8.009, 11.329], [6.748, 2.186, 5.556], [0.234, 0.666, 11.297], [2.865, 2.581, 6.559], [6.34, 3.605, 7.666], [8.898, 7.745, 6.48], [1.711, 3.65, 6.122], [1.023, 4.974, 6.733], [5.766, 0.5, 7.322], [2.909, 5.076, 12.728], [8.06, 4.703, 12.13], [5.43, 6.338, 6.197], [4.28, 2.982, 5.919], [6.921, 2.416, 11.449], [6.027, 9.98, 8.573], [9.657, 0.68, 8.253], [9.889, 2.939, 11.634], [5.428, 6.012, 7.812], [2.886, 7.628, 8.048], [1.308, 4.886, 8.335], [4.059, 5.328, 11.58], [1.384, 6.583, 10.542], [9.919, 5.189, 6.541], [6.619, 0.357, 9.773], [0.151, 5.252, 12.658], [6.574, 5.019, 8.449], [10.076, 2.051, 9.047], [5.82, 3.424, 6.126], [1.67, 2.801, 10.408], [6.816, 0.795, 11.309], [5.423, 4.588, 12.286], [1.498, 4.906, 13.502], [6.456, 7.503, 5.768], [4.031, 1.941, 10.753], [9.858, 5.014, 10.166], [7.07, 8.876, 7.982], [1.909, 8.019, 12.787], [6.728, 4.04, 11.476], [6.564, 4.669, 9.998], [9.602, 4.531, 11.691], [4.136, 1.416, 12.354], [9.585, 10.021, 10.954], [3.097, 2.569, 8.158], [2.08, 8.963, 5.962], [1.762, 10.338, 6.793], [2.645, 7.499, 6.444], [8.332, 1.097, 7.442], [2.472, 10.2, 8.236], [7.482, 9.965, 5.622], [10.321, 6.966, 8.492], [2.437, 8.894, 10.43], [4.007, 6.961, 5.754], [0.53, 5.841, 9.415], [2.881, 0.46, 12.744], [2.395, 1.121, 6.038], [9.385, 10.035, 9.352], [3.68, 4.452, 10.211], [0.201, 0.15, 7.122], [9.241, 6.435, 7.371], [7.943, 5.784, 8.062], [0.234, 2.136, 10.53], [3.154, 8.936, 8.97], [10.282, 8.619, 11.33], [3.168, 2.948, 9.792], [5.884, 4.93, 5.47], [5.706, 4.05, 22.514], [5.708, 7.551, 22.507], [8.234, 0.557, 22.708], [0.867, 7.451, 20.13], [8.231, 7.555, 22.705], [4.449, 0.55, 24.091], [5.862, 0.593, 20.334], [9.699, 4.053, 24.103], [2.979, 7.548, 22.698], [3.099, 7.201, 16.723], [4.548, 8.55, 14.433], [0.459, 0.564, 22.51], [2.8, 7.278, 19.367], [9.848, 6.12, 19.795], [4.451, 4.049, 24.097], [8.193, 2.1, 18.688], [3.153, 9.097, 18.632], [5.739, 2.303, 24.471], [3.403, 4.152, 16.508], [0.455, 4.051, 22.52], [9.7, 7.554, 24.092], [6.027, 4.134, 20.165], [0.65, 4.122, 20.289], [3.3, 2.296, 24.526], [1.658, 9.382, 20.763], [1.442, 3.35, 14.017], [0.491, 9.305, 24.454], [9.814, 3.527, 18.993], [1.868, 9.301, 22.987], [0.457, 7.55, 22.509], [2.983, 0.554, 22.701], [3.301, 9.299, 24.512], [3.976, 0.015, 19.886], [0.028, 10.499, 20.586], [3.19, 5.526, 18.024], [0.975, 1.516, 16.026], [8.55, 5.809, 24.525], [9.703, 0.555, 24.094], [5.71, 0.561, 22.512], [1.864, 2.301, 23.0], [0.888, 9.292, 15.562], [5.739, 9.302, 24.459], [1.654, 5.728, 20.918], [7.116, 5.803, 22.996], [0.356, 10.428, 17.129], [8.231, 4.054, 22.717], [7.055, 5.704, 20.89], [3.301, 5.804, 24.522], [5.185, 7.785, 16.037], [7.118, 9.305, 22.995], [1.451, 2.158, 20.831], [5.497, 5.888, 15.805], [2.906, 1.854, 19.484], [4.662, 2.483, 20.108], [4.448, 7.548, 24.086], [1.863, 5.798, 22.999], [8.552, 9.304, 24.523], [1.162, 7.358, 16.172], [0.49, 5.806, 24.471], [7.115, 2.305, 23.002], [4.819, 8.891, 17.708], [8.992, 9.471, 17.147], [1.011, 8.584, 18.108], [2.175, 3.718, 18.911], [4.737, 5.18, 19.145], [1.386, 5.774, 14.866], [6.915, 9.446, 20.883], [9.671, 8.791, 20.407], [8.552, 2.303, 24.53], [5.739, 5.802, 24.463], [0.491, 2.3, 24.473], [2.98, 4.05, 22.714], [6.75, 0.792, 18.632], [9.051, 5.315, 17.839], [9.484, 7.149, 16.284], [5.104, 3.998, 14.93], [8.371, 8.139, 16.779], [9.313, 2.015, 14.343], [7.193, 2.271, 20.783], [7.265, 3.919, 18.555], [7.83, 7.606, 20.232], [4.419, 2.455, 13.511], [2.105, 0.467, 18.224], [3.934, 8.767, 12.495], [0.933, 1.216, 13.899], [7.844, 7.354, 18.041], [8.599, 2.738, 15.48], [7.174, 3.192, 15.162], [9.444, 3.98, 15.985], [7.217, 8.298, 15.818], [0.997, 5.675, 17.524], [8.587, 1.798, 16.726], [9.888, 0.844, 18.954], [1.26, 3.717, 16.25]]}, "structure_after_r2SCAN": {"cell_angstrom": [10.5, 10.5, 30.0], "elements": "Si Si O O O O O Si O O Si O O O Si O O O Si O O Si Si O O O O Si O O O O Si O Si O Si O Si O O O O O Si O Si Si Si O O Si Si O O O O O O Si O O O O O Si O Si Si O Si O O O O Hf O Hf Hf Hf O O O O O O Hf Hf Hf O O O Hf Hf Hf O O O O O Hf O O O O Hf Hf O O Hf O Hf O O O Hf Hf O O O Hf Hf O O Hf O Hf Hf O Hf O Hf O O O O O O O O O O O O O Sm O Sm P O O O Sm O O Sm Sm O P O O O O O O Sm", "tags": "0001110101000000110010010001101100011110110111111000000001011011000101102221221221121121121221121121222211112222121212121211112221221111111122221111111111111111111111", "positions_angstrom": [[7.484, 8.54, 6.434], [7.099, 0.85, 6.422], [1.597, 6.34, 6.092], [5.656, 0.21, 12.071], [4.442, 6.66, 11.301], [8.336, 10.428, 11.669], [4.735, 9.194, 9.1], [1.419, 7.953, 11.344], [6.748, 2.186, 5.556], [0.374, 0.591, 11.202], [2.865, 2.581, 6.559], [6.34, 3.605, 7.666], [8.898, 7.745, 6.48], [1.711, 3.65, 6.122], [1.023, 4.974, 6.733], [5.766, 0.5, 7.322], [2.957, 4.793, 12.552], [8.14, 4.644, 12.164], [5.43, 6.338, 6.197], [4.28, 2.982, 5.919], [7.036, 2.362, 11.383], [6.027, 9.98, 8.573], [9.657, 0.68, 8.253], [9.871, 2.838, 11.567], [5.428, 6.012, 7.812], [2.886, 7.628, 8.048], [1.308, 4.886, 8.335], [4.158, 5.126, 11.521], [1.434, 6.541, 10.544], [9.919, 5.189, 6.541], [6.717, 0.336, 9.726], [0.28, 4.974, 12.745], [6.574, 5.019, 8.449], [10.076, 2.051, 9.047], [5.82, 3.424, 6.126], [1.729, 2.767, 10.413], [6.97, 0.744, 11.256], [5.527, 4.453, 12.265], [1.664, 4.45, 13.446], [6.456, 7.503, 5.768], [4.082, 1.746, 10.642], [9.9, 5.021, 10.226], [7.07, 8.876, 7.982], [2.037, 7.986, 12.79], [6.845, 3.982, 11.441], [6.656, 4.658, 9.994], [9.68, 4.429, 11.721], [4.289, 1.228, 12.219], [9.702, 9.963, 10.907], [3.097, 2.569, 8.158], [2.08, 8.963, 5.962], [1.762, 10.338, 6.793], [2.645, 7.499, 6.444], [8.332, 1.097, 7.442], [2.472, 10.2, 8.236], [7.482, 9.965, 5.622], [10.321, 6.966, 8.492], [2.474, 8.849, 10.422], [4.007, 6.961, 5.754], [0.539, 5.839, 9.423], [3.132, 0.18, 12.615], [2.395, 1.121, 6.038], [9.45, 9.985, 9.316], [3.848, 4.288, 10.131], [0.201, 0.15, 7.122], [9.241, 6.435, 7.371], [7.943, 5.784, 8.062], [0.296, 2.089, 10.51], [3.154, 8.936, 8.97], [10.379, 8.576, 11.356], [3.226, 2.834, 9.772], [5.884, 4.93, 5.47], [6.337, 3.378, 22.386], [6.339, 6.879, 22.379], [8.864, -0.115, 22.58], [1.42, 6.798, 20.04], [8.862, 6.883, 22.577], [5.08, -0.122, 23.963], [6.432, -0.038, 20.217], [10.33, 3.381, 23.975], [3.61, 6.875, 22.57], [3.627, 6.701, 16.67], [4.936, 8.145, 14.415], [1.09, -0.109, 22.382], [3.382, 6.673, 19.297], [10.396, 5.488, 19.708], [5.082, 3.376, 23.968], [8.729, 1.458, 18.597], [3.68, 8.506, 18.592], [6.37, 1.63, 24.343], [3.914, 3.657, 16.427], [1.086, 3.378, 22.392], [10.33, 6.882, 23.964], [6.579, 3.497, 20.077], [1.2, 3.494, 20.144], [3.931, 1.624, 24.398], [2.32, 8.715, 20.636], [1.639, 2.875, 13.86], [1.122, 8.633, 24.326], [10.405, 2.899, 18.786], [2.499, 8.629, 22.859], [1.088, 6.877, 22.381], [3.614, -0.119, 22.572], [3.932, 8.626, 24.384], [4.531, -0.559, 19.784], [0.723, 9.881, 20.448], [3.749, 5.0, 17.973], [1.379, 0.945, 15.984], [9.181, 5.136, 24.396], [10.334, -0.118, 23.966], [6.341, -0.112, 22.384], [2.494, 1.628, 22.872], [1.43, 8.745, 15.533], [6.37, 8.629, 24.33], [2.241, 5.058, 20.776], [7.746, 5.131, 22.868], [0.87, 9.848, 17.084], [8.862, 3.382, 22.589], [7.673, 5.014, 20.78], [3.932, 5.131, 24.394], [5.705, 7.384, 15.981], [7.749, 8.633, 22.867], [2.047, 1.513, 20.688], [6.034, 5.494, 15.848], [3.506, 1.278, 19.347], [5.246, 1.863, 20.04], [5.079, 6.876, 23.958], [2.494, 5.126, 22.871], [9.183, 8.632, 24.395], [1.673, 6.824, 16.155], [1.121, 5.133, 24.342], [7.746, 1.632, 22.874], [5.381, 8.364, 17.697], [9.506, 8.929, 17.012], [1.512, 7.997, 18.087], [2.742, 3.122, 18.784], [5.296, 4.564, 19.072], [1.775, 5.263, 14.844], [7.489, 8.844, 20.774], [10.294, 8.202, 20.378], [9.182, 1.631, 24.402], [6.37, 5.13, 24.335], [1.122, 1.628, 24.345], [3.611, 3.377, 22.586], [7.288, 0.154, 18.5], [9.462, 4.719, 17.688], [9.986, 6.624, 16.126], [5.558, 3.619, 14.855], [8.873, 7.615, 16.598], [9.622, 1.411, 14.204], [7.805, 1.614, 20.653], [7.778, 3.27, 18.454], [8.377, 6.988, 20.08], [4.554, 2.266, 13.362], [2.623, -0.136, 18.163], [4.221, 8.546, 12.473], [1.215, 0.565, 13.812], [8.297, 6.829, 17.831], [8.99, 2.181, 15.35], [7.568, 2.635, 15.05], [9.851, 3.431, 15.774], [7.742, 7.834, 15.619], [1.547, 5.169, 17.525], [9.005, 1.276, 16.612], [10.404, 0.213, 18.874], [1.724, 3.163, 16.218]]}, "notes_on_the_results": {"known_limit": "Where our DFT code holds a lanthanide's 4f shell in the core, it uses pslibrary's PAW files with an added f projector. That projector was set by agreement with VASP, so a repeat in VASP isn't wholly independent. "}, "run_times": ["melt and quench of 2 cells with the learned potential PET-MAD, 64 runs (166 atoms): 2,978 to 6,451 s each on 4 vCPUs (AMD EPYC, Intel Xeon).", "r²SCAN relaxation in our DFT code, 128 runs (166 atoms): 169 to 1,270 s each on 16 vCPUs (AMD EPYC, Intel Xeon).", "HSE06 single point in our DFT code, 3 runs (166 atoms): 434 to 578 s each on 16 vCPUs (AMD EPYC)."]}